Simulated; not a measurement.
{"layers_of": "P(CH3)3", "formula": "PC3H9", "series": "Only the coverage changes.", "face": "θ-CuAl₂(001)", "about": "Part of a network of reactions for the thermal atomic layer deposition of CuAl2 on itself. The slab was cut from the crystal at rev-vdW-DF2's lattice (a = 6.044, c = 4.870 Å), and is 7.1 Å thick, with its lowest 55% of atoms held and Al outermost. In rev-vdW-DF2 it had the lowest surface energy of 29 endings of 9 low-index faces that aren't polar, each in its smallest cell, at chemical potentials midway between those of the film's equilibria with its two neighbouring solids. In rev-vdW-DF2's tests of this slab with Cl, CO and an adatom, a finer k-mesh than the energies' moved an energy of adsorption by up to 0.07 eV (5.8%), a wider cell (where the site was the same) by 0.02 eV (1.8%), and more held layers by 0.10 eV (8.0%), where the percentages are of those energies' mean size. The film is taken to be this form of the crystal, though it may grow in another, or be amorphous.", "method": "Plane-wave PAW DFT in our DFT code. rev-vdW-DF2 made the structures and vibrations, from starts that learned potentials proposed, and r²SCAN+rVV10, optB88-vdW and RPBE are single points on those structures. optB88-vdW is close kin to rev-vdW-DF2, so their agreement shows little. RPBE has no dispersion, so it binds large fragments too weakly, to the slab and to each other. A star marks what is adsorbed. Energies are electronic, with no zero-point energy unless they say so. PET-MAD ran with D3 dispersion. The slab is Al64Cu24, with its lowest 48 atoms held, in a cell of 1.46 nm² by 25 Å, with a dipole correction. Its k-mesh is 3×3 for structures and 3×3 for energies, which are extrapolated from a Gaussian smearing of 0.2 eV. Each energy had a search for lower electronic states. rev-vdW-DF2's also tested for a magnet, and the other methods have spin only where it found one. Each layer is the lowest that was found with every copy whole and touching the slab, and with no atom of the slab over about 1.8 Å from its site. It has to repeat with the cell, so an order that doesn't fit is missed. Copies may not come within bonding distance, of about 1.25 single bonds, except by metal, Si or B atoms, or as bare P. Nothing here tests a layer against breaking up, or against a compound of the film.", "known_errors": ["Against 9 binding energies of H, O and small molecules on Ru, Rh and Ir, derived from measurements, the mean absolute error was 0.33 eV (29% of the mean size) in rev-vdW-DF2, 0.49 (43%) in r²SCAN+rVV10, 0.33 (29%) in optB88-vdW and 0.29 (25%) in RPBE. In rev-vdW-DF2, all of them were too strong. RPBE's error is mostly that of NH₃ and two alkanes, which it binds too weakly or not at all. In rev-vdW-DF2, 7 differences between them of over 0.2 eV (0.61 on average) were 25% off, and 100% had the right sign. So rev-vdW-DF2 missed our pass mark (0.2 eV and 25%, with differences under 50% off and 85% right in sign). Trends between faces are barely tested. No measured case had a halogen, a precursor or a large ligand, or was on Mo or a compound.", "Against the 7 densest layers seen in vacuum on Ru and Rh, the mean absolute error was 0.10 of a layer (17% of the mean size) in rev-vdW-DF2, 0.14 (23%) in r²SCAN+rVV10, 0.10 (17%) in optB88-vdW and 0.08 (14%) in RPBE. Ours end where one more molecule binds by under 30 kT, partly at assumed temperatures, and Cl's and Br's were 56% and 31% too dense in rev-vdW-DF2, though slow sticking may limit the measured ones. Against 2 measured falls of binding with coverage on Ru, the mean absolute error was 0.18 eV (41% of the mean size) in rev-vdW-DF2, 0.15 (34%) in r²SCAN+rVV10, 0.18 (40%) in optB88-vdW and 0.07 (16%) in RPBE. So rev-vdW-DF2 met our pass mark (20% in the layers, and 0.2 eV and 50% in the falls). No measured case was of a large ligand, or on Mo or a compound.", "For 42 random fragments and faces, a search twice as long from another seed differed by 0.010 eV a copy on average over 216 counts (4% of their mean change with coverage), and 0.24 at worst, where no atom of the slab had moved by over 0.8 Å. Where one had, it was 0.037 eV a copy on average over 69 counts (11% of their mean change with coverage), and 0.23 at worst.", "In 54 random cases with no spin in the narrower cells, VASP's r²SCAN+rVV10 gave the changes in a copy's mean energy with coverage within 0.011 eV of this program's on average (2.4% of their mean size), and 0.05 eV at worst."], "search": "At each count the learned potential PET-MAD began 80 to 96 relaxations, of ordered and random arrangements and of changes to the lowest. Another learned potential also ranked the lowest, with short anneals. DFT relaxed up to 5 of each count, and a lower one may exist.", "reaction": "P(CH3)3(g) → P(CH3)3*", "how_to_read": "A further copy's energy is the mean for those added since the row before. Structures have z from the clean slab's highest atom, and leave out H. Distances between copies leave out H.", "clean_face_in_rev-vdW-DF2": {"sides_Å": [[12.09, 0.0], [0.0, 12.09]], "repeats_of_its_smallest_cell": 4, "work_function_eV": 4.06, "highest_atoms_Å": "Al 0.95 2.08 -2.29; Al 0.95 8.12 -2.29; Al 6.99 2.08 -2.29; Al 6.99 8.12 -2.29; Al 2.08 5.10 -2.29; Al 2.08 11.14 -2.29; Al 8.12 5.10 -2.29; Al 8.12 11.14 -2.29; Al 3.97 0.94 -2.29; Al 3.97 6.99 -2.29; Al 10.01 0.95 -2.29; Al 10.01 6.99 -2.29; Al 5.10 3.97 -2.29; Al 5.10 10.01 -2.29; Al 11.14 3.97 -2.29; Al 11.14 10.01 -2.29; Cu 3.02 3.02 -0.98; Cu 3.02 9.07 -0.98; Cu 9.07 3.02 -0.98; Cu 9.07 9.07 -0.98; Cu 0.00 0.00 -0.98; Cu 0.00 6.04 -0.98; Cu 6.05 0.00 -0.98; Cu 6.04 6.05 -0.98; Al 3.95 5.12 0.00; Al 3.95 11.16 0.00; Al 9.99 5.12 0.00; Al 9.99 11.16 0.00; Al 5.12 2.09 0.00; Al 5.12 8.14 0.00; Al 11.16 2.09 0.00; Al 11.16 8.14 0.00; Al 0.93 3.95 0.00; Al 0.92 9.99 0.00; Al 6.97 3.95 0.00; Al 6.97 9.99 0.00; Al 2.10 0.93 0.00; Al 2.10 6.97 0.00; Al 8.14 0.93 0.00; Al 8.14 6.97 0.00"}, "layers": [{"copies": 1, "per_nm²": 0.7, "each_further_copy_eV": {"rev-vdW-DF2": -1.19, "r²SCAN+rVV10": -1.32, "optB88-vdW": -1.23, "RPBE": -0.5, "range": "0.82 eV, 77% of their mean size (0.13 eV without RPBE)", "signs": "agree"}, "in_rev-vdW-DF2": {"copies_by_their_bonds": {"P to 1 Al": 1}, "bonds_to_the_slab_Å": {"P–Al": "2.48"}, "mean_bader_charge_e": -0.1, "work_function_eV": 3.23, "largest_move_of_a_slab_atom_Å": 0.29, "structure_Å": "C 0.84 12.00 3.38; P 1.35 10.40 2.65; C 3.01 10.10 3.37; C 0.29 9.19 3.54"}}, {"copies": 2, "per_nm²": 1.4, "each_further_copy_eV": {"rev-vdW-DF2": -1.09, "r²SCAN+rVV10": -1.19, "optB88-vdW": -1.15, "RPBE": -0.3, "range": "0.89 eV, 95% of their mean size (0.10 eV without RPBE)", "signs": "agree"}, "mean_of_all_copies_eV": {"rev-vdW-DF2": -1.14, "r²SCAN+rVV10": -1.25, "optB88-vdW": -1.19, "RPBE": -0.4}, "in_rev-vdW-DF2": {"copies_by_their_bonds": {"P to 1 Al": 2}, "bonds_to_the_slab_Å": {"P–Al": "2.49"}, "to_the_nearest_other_copy_Å": "4.21", "mean_bader_charge_e": -0.13, "work_function_eV": 2.69, "largest_move_of_a_slab_atom_Å": 0.26, "structure_Å": "C 1.42 12.09 3.38; P 1.35 10.41 2.63; C 2.79 9.56 3.36; C -0.07 9.65 3.51; C 9.04 0.54 3.56; P 7.70 1.38 2.63; C 7.71 3.06 3.36; C 6.20 0.60 3.35"}}, {"copies": 3, "per_nm²": 2.1, "each_further_copy_eV": {"rev-vdW-DF2": -0.98, "r²SCAN+rVV10": -1.06, "optB88-vdW": -1.07, "RPBE": 0.02, "range": "1.09 eV, 139% of their mean size (0.09 eV without RPBE)", "signs": "too near zero to tell"}, "mean_of_all_copies_eV": {"rev-vdW-DF2": -1.09, "r²SCAN+rVV10": -1.19, "optB88-vdW": -1.15, "RPBE": -0.26}, "in_rev-vdW-DF2": {"copies_by_their_bonds": {"P to 1 Al": 3}, "bonds_to_the_slab_Å": {"P–Al": "2.49 to 2.50"}, "to_the_nearest_other_copy_Å": "3.85 to 4.20", "mean_bader_charge_e": -0.16, "work_function_eV": 2.32, "largest_move_of_a_slab_atom_Å": 0.25, "structure_Å": "C 1.66 3.02 3.39; P 1.69 1.36 2.62; C 0.21 0.56 3.36; C 3.10 0.60 3.52; C 7.42 6.07 3.36; P 7.43 4.39 2.62; C 8.92 3.61 3.34; C 6.08 3.56 3.55; C 1.59 9.06 3.40; P 1.66 7.40 2.62; C 0.17 6.58 3.32; C 3.05 6.65 3.56"}}, {"copies": 4, "per_nm²": 2.7, "each_further_copy_eV": {"rev-vdW-DF2": -0.95, "r²SCAN+rVV10": -1.02, "optB88-vdW": -1.07, "RPBE": 0.15, "range": "1.22 eV, 153% of their mean size (0.12 eV without RPBE)", "signs": "differ, but only by RPBE's"}, "mean_of_all_copies_eV": {"rev-vdW-DF2": -1.05, "r²SCAN+rVV10": -1.14, "optB88-vdW": -1.13, "RPBE": -0.16}, "in_rev-vdW-DF2": {"copies_by_their_bonds": {"P to 1 Al": 4}, "bonds_to_the_slab_Å": {"P–Al": "2.51"}, "to_the_nearest_other_copy_Å": "3.85 to 3.86", "mean_bader_charge_e": -0.18, "work_function_eV": 2.05, "largest_move_of_a_slab_atom_Å": 0.22, "structure_Å": "C 1.71 9.08 3.37; P 1.68 7.41 2.61; C 0.18 6.66 3.35; C 3.05 6.62 3.54; C 8.89 3.62 3.34; P 7.39 4.39 2.61; C 6.02 3.59 3.54; C 7.39 6.05 3.38; C 1.50 3.02 3.40; P 1.60 1.37 2.61; C 2.99 0.63 3.57; C 0.12 0.53 3.30; C 7.58 12.08 3.41; P 7.46 10.43 2.61; C 8.94 9.57 3.30; C 6.07 9.71 3.57"}}], "denser_layers": "With 5 copies DFT's relaxations left no such layer: a copy rose out of contact with the slab (7 starts). So the last row is where the search ended, and a real layer may saturate before or after it.", "whether_the_methods_agree_on_further_copies": {"margin_eV": 0.05, "on_each_member's_sign": {"agree": 2, "disagree": 1, "too_close_to_tell": 1}, "on_each_pair's_order": {"agree": 5, "disagree": 0, "too_close_to_tell": 1}}, "run_times": ["a search for a fragment's layers with the learned potential PET-MAD (192 atoms): 2,502 s on 16 vCPUs (AMD EPYC).", "anneals by molecular dynamics, and relaxations with a learned potential, and not DFT, 5 runs (101 to 153 atoms): 101 to 131 s each on one shared H100.", "relaxations with a learned potential, and not DFT, 5 runs (101 to 153 atoms): 1 to 5 s each on one shared H100.", "rev-vdW-DF2 relaxation of a slab in our DFT code, 26 runs (88 to 153 atoms): 45 to 828 s each on 16 vCPUs (AMD EPYC).", "rev-vdW-DF2 single point on a slab in our DFT code, with a search for lower electronic states, 6 runs (88 to 140 atoms): 29 to 362 s each on 16 vCPUs (AMD EPYC).", "r²SCAN+rVV10 single point on a slab in our DFT code, with a search for lower electronic states, 5 runs (88 to 140 atoms): 112 to 186 s each on 16 vCPUs (AMD EPYC).", "optB88-vdW single point on a slab in our DFT code, with a search for lower electronic states, 5 runs (88 to 140 atoms): 32 to 75 s each on 16 vCPUs (AMD EPYC).", "RPBE single point on a slab in our DFT code, with a search for lower electronic states, 5 runs (88 to 140 atoms): 34 to 55 s each on 16 vCPUs (AMD EPYC)."]}